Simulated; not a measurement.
{"formula": "Pt2VGe", "space_group": "Pmma", "property": "magnetocrystalline anisotropy and orbital moments", "method": {"name": "r²SCAN with spin–orbit coupling, in the projected form, by second variation, summed by tetrahedra", "program": "dft", "known_error": "On 20 ferromagnetic metals in our tests, given their measured structures and orders, it had the measured easy direction for 16 and the anisotropy constant within a factor of two for 10, but another order can reverse its sign. r²SCAN has no unique form for spins that can tilt. On 60 random magnets with small cells, in the DFT code but with smearing, older PAW data and coarser k-meshes, the spin–orbit part in its multicollinear form, which we trust less, differed from the projected form's by a median of 21%, and had the other sign for 6. In the projected form, second variation came within 10% of self-consistent runs for 56 of the 58 of those that had both."}, "notes": ["In the calculated order, spins are opposed in all of the V–V pairs at 2.80 Å and in none at 3.71 Å. The real crystal's pattern can be another.", "With so heavy an element, second variation can be a third off a self-consistent result.", "The anisotropy is for 0 K, and includes the dipolar energy. We haven't tested the orbital moments against measurements."], "caution": "The crystal's structure or ground state is in some doubt; see the notes after the results.", "values": {"anisotropy_constant_MJ_per_m3": 0.054, "anisotropy_energy_meV_per_magnetic_atom": 0.021, "easy_axis": "a", "hard_axis": "c", "direction_is_clear_of_the_k_point_error": false, "orbital_moments_μB": {"spins along a": {"V": 0.028}, "spins along b": {"V": 0.035}}}, "structure": {"cell": {"a": 7.16, "b": 2.804, "c": 6.147}, "sites": [["Pt", "4i", 0.0572, 0, 0.2194], ["V", "2f", 0.25, 0.5, 0.922], ["Ge", "2e", 0.25, 0, 0.5601]], "relaxed_in": "r²SCAN", "starting_structure": "a calculated one from the Alexandria database"}, "ground_state": {"method": "r²SCAN", "program": "dft", "energy_above_hull_meV_per_atom": 61, "magnetic_order": "antiferromagnetic"}, "notes_on_the_results": {"notes": ["Spin–orbit coupling is added to the collinear state by second variation. In r²SCAN the spin moments within atomic spheres are V ±1.44 μB.", "The easiest direction comes out as a. Spins along b cost 0.0207 meV per magnetic atom more, and along c, the hardest, 0.1355. The barrier between the first two is K = 0.054 MJ/m³, to within about 0.082 from the k-points and how they are summed. K is too near its error, so which direction is easier isn't settled.", "In meV per magnetic atom, the energy along b less that along a is made of −0.063 from spin–orbit coupling in second variation with smearing, +0.063 from removing the smearing and +0.021 from the dipolar fields between the atoms (without a sample's shape). Half the change in each element's spin–orbit energy is Pt +0.069, V +0.037, Ge −0.060. That splits what two elements cause together equally between them, and would add up to the first part if second order were exact. Here the shares add up to +0.046, which is far from it, so they are at best a rough guide to which element causes the anisotropy.", "Orbital moments are means over a site's atoms, projected on orthogonalised (Löwdin) atomic orbitals, in second variation, and positive where parallel to the atom's spin.", "The dipolar part is summed over the spin density of the run without spin–orbit coupling. It leaves out each atom's field on itself, taking an atom to be all the points that lie nearest to it. With touching spheres as the atoms, it would be +0.0217 meV per magnetic atom, in place of +0.0210.", "In its projected form, r²SCAN sees the spin density only along the direction that is being tested, so a tilt of the spins away from that direction has no exchange field.", "By the DFT code's own check, second variation's spin–orbit part may be off even in sign, through terms of higher order in the coupling or too coarse a k-mesh.", "The finest k-mesh has 4,374 points. The directions' energies are summed on it by tetrahedra, which have no smearing but converge more slowly with the k-mesh. The density, the spin and orbital moments and the elements' shares have a Gaussian smearing of 0.1 eV. The PAW data and the cutoff, of 627 eV, are the defaults of the DFT code.", "The remaining notes are on the crystal's structure and ground state.", "Only some starts reach its moments, and DFT often gives such a metal moments that the real one lacks, so this one's may not be real."]}, "run_times": {"this_property": ["r²SCAN single point (16 atoms, 162 k-points, spin-polarised): 38 s on 8 vCPUs (Intel Xeon).", "NumPy and SciPy, dipolar sum over the spin density: 8 s on 8 vCPUs (Intel Xeon).", "r²SCAN single point with force-theorem magnetic anisotropy, continued from the converged state, 2 runs (16 atoms, 162 k-points, spin-polarised): 6.1 min (1,296-point k-mesh for the non-self-consistent bands) and 12 min (4,374-point k-mesh for the non-self-consistent bands) on 8 vCPUs (Intel Xeon).", "Together these used 2.5 vCPU-hours."]}}